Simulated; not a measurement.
{"formula": "BaUTe4", "space_group": "C2/m", "property": "magnetic ground state among collinear orders", "method": {"name": "r²SCAN+rVV10", "program": "dft", "known_error": "On compounds of Ce, Yb and the actinides in our tests, it told rightly whether a magnet has a net moment or is an antiferromagnet in 29 of 41, and gave moments to 30 of 43 that have no magnetic order."}, "notes": ["The moments are spins alone, and a site's is that within a sphere whose radius is about 0.4 of its atom's shortest bond.", "A label such as Te2 counts that element's sites, in the structure's order.", "The values with spin–orbit coupling rest on a further run, with no atom moved and the spins started along c. All the others leave it out.", "The polarisation is averaged over about 0.1 eV.", "A partly filled 5f shell has several states in r²SCAN, and a calculation can end in one that is up to 0.1 eV per atom above the lowest, with another gap and another ranking of the magnetic orders. In our tests, r²SCAN's volumes for metals with moments on uranium ran from 4% too small to 7% too large.", "The moments on uranium are the spins alone, without the orbital moment, which opposes the spin and is usually as large or larger. The real moments on uranium, and their order, may be quite different, and in many such metals they vanish.", "DFT can miss strong correlation in the 5f bands of uranium, so the real states at the Fermi level may be quite different.", "r²SCAN+rVV10 can give a metal moments that are too large, or that the real one lacks, and can choose the wrong order."], "caution": "Some of these results are doubtful; see the notes after them.", "values": {"magnetic_order": "ferromagnetic", "kind_of_order_is_decided_in_this_method": false, "net_moment_μB_per_formula_unit": 2.25, "magnetisation_T": 0.13, "site_moments_μB": {"U": 2.35, "Te2": -0.06, "Te3": -0.06}, "spin_polarisation_at_fermi_level_percent": 83, "with_spin_orbit": {"sizes_of_spin_moments_μB": {"U": 2.19}, "net_spin_moment_μB_per_formula_unit": 2.11}, "without_it_on_the_same_k_points": {"sizes_of_spin_moments_μB": {"U": 2.32}, "net_spin_moment_μB_per_formula_unit": 2.2}, "list_of_orders": [{"order": "parallel spins", "energy_meV_per_magnetic_atom": 0}, {"order": "spins opposed in none of the U–U pairs at 4.53 Å, none at 4.91 Å, none at 6.24 Å and all at 8.38 Å", "energy_meV_per_magnetic_atom": 0.0}, {"order": "spins opposed in none of the U–U pairs at 4.53 Å, half at 4.91 Å, all at 6.24 Å and none at 8.38 Å", "energy_meV_per_magnetic_atom": 3.0}, {"order": "spins opposed in none of the U–U pairs at 4.53 Å, half at 4.91 Å, all at 6.24 Å and all at 8.38 Å", "energy_meV_per_magnetic_atom": 3.1}]}, "structure": {"cell": {"a": 16.161, "b": 6.309, "c": 10.456, "beta": 128.88}, "sites": [["Ba", "4i", 0.1014, 0, 0.3057], ["U", "4i", 0.3604, 0, 0.2242], ["Te", "4i", 0.0988, 0, 0.6534], ["Te", "4i", 0.3882, 0, 0.552], ["Te", "8j", 0.1422, 0.2493, 0.0426]], "relaxed_in": "r²SCAN+rVV10", "starting_structure": "a calculated one from the Materials Project"}, "ground_state": {"method": "r²SCAN+rVV10", "program": "dft", "energy_above_hull_meV_per_atom": 0}, "notes_on_the_results": {"notes": ["By their coarse meshes of k-points, the list's energies can be several meV off.", "The magnetic order is undecided, since the lowest states are too close to rank with confidence. One of them has opposed spins and no net moment, and the values are for another. The pairs that Te bridges at over 140° are U–Te–U at 6.31 Å (145°).", "This is the lowest state found from 14 collinear starts. The list's distances and energies, per U, are from rougher runs with fewer k-points, on the structure relaxed from parallel spins. With the two compared states relaxed and with the full k-points, the best other state lies within 0.1 meV per U of it. The list leaves out further states, from +11.0 up.", "Spin–orbit coupling takes the ground state's density of states at the Fermi level from 0.44 to 0.23 per eV per atom."]}}